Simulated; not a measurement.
{"formula": "BaBiO(BO3)", "space_group": "Pnma", "property": "barrier to an ion's migration", "of": {"ion": "Ba", "charge": 2, "mechanism": "vacancy", "path": "the easiest"}, "method": {"name": "HSE06 in a supercell, on paths from nudged elastic bands in the learned potential PET-MAD", "program": "The DFT code, with UPET 0.3.1 and ASE 3.30 for the paths", "known_error": "In our tests on 21 barriers of charged defects in insulators, nearly all of them vacancies, HSE06 missed the measured one by 0.16 eV on average and was too low in 17, where r²SCAN missed by 0.13 eV."}, "notes": ["The barrier is the least energy, above the lowest form of one isolated vacancy, at which the hops that were found join into an endless path. The energy to make the vacancy, its binding to other defects, and zero-point motion are left out.", "The supercell has 56 atoms and repeats every 10.1 Å, with the crystal's lattice held. The vacancy is made by removing Ba²⁺, against a uniform background charge, so no polaron goes with it. The lattice is r²SCAN's, and HSE06's own could give another barrier. The potential has no notion of charge, so its own energies may be those of another charge.", "The potential's own figures and the size corrections come from structures that the learned potential PET-MAD relaxed and DFT didn't. The potential was trained on r²SCAN, and has no notion of charge.", "Each energy has its own size correction, for the strain between the defect and its periodic copies, which the potential finds in a cell of 224 atoms. By a sum over point charges, the charge's interaction with its copies makes the barrier too high by about 1.3 eV divided by the static permittivity, which wasn't calculated.", "HSE06 samples the supercell's whole zone with one special k-point.", "The search follows a limited number of forms and hops, and can miss a lower path.", "Fixed settings of the search for hops, unless a run says otherwise: BFGS relaxes the defect's forms to 0.015 eV/Å or for 150 steps, whichever comes first. Each hop is first relaxed halfway along, in up to 5 of the roomiest ways past the atoms in between. Only hops that may bear on a barrier, and a few more, get a band, by one of those ways. Another way gets one only if its middle lies below that band's top, so a lower way can be missed. A band starts with 5 to 9 images between its ends, and has springs of 1 eV/Å² and the improved tangent. FIRE moves it to 0.3 eV/Å or for 25 steps, and then, with its top image climbing and looser limits for the others, to 0.04 eV/Å or for 80 steps. A band that passes a resting place is split there. A top image that hasn't settled is then moved on its own, by BFGS. A hop is given up if its ends relax to other places, if over 0.12 eV/Å is left on its top image, or if an atom jumps over 2.2 Å between images. In a larger cell BFGS relaxes each form and saddle to 0.01 eV/Å or for 110 steps, with a saddle kept from moving along its unstable mode, or along its band if none is found. It counts as lost there if its fastest atom's distance to one of its 4 nearest neighbours changes by over 0.3 Å. Any band still running 120 minutes into the search is stopped, and so is any relaxation at 180 minutes.", "Fixed settings of the denser bands in PET-MAD: up to 12 hops that still have no saddle, and may decide the easiest path or the barrier that was asked for, get such bands from two starts, and keep the lower. Those have 7 to 35 images between their ends, whatever number the run has set, and springs of 5 eV/Å². FIRE moves them whole for up to 250 steps, and only then do their top images climb, by BFGS. They are given up 220 minutes into the search, and in this potential the search's other two limits on time are 180 minutes longer than usual.", "Fixed settings of DFT's correction of a hop: it takes up to 10 quasi-Newton steps, which start from the potential's force constants and move no atom over 0.2 Å. They end once the next is predicted to change the energy by under 0.02 eV, or 0.06 after the last that is allowed, and that change is added. A saddle whose first forces reach 0.15 eV/Å (rms) is also tested by a step off it, if any step is left. HSE06 takes its own such steps after the semilocal functional's, from that one's geometry and force constants wherever it has settled the cell.", "The values leave out spin–orbit coupling.", "The remaining notes are on the crystal's structure and ground state.", "With spin–orbit coupling a gap in r²SCAN is usually too narrow, so it needn't be nearer the real one than the gap without."], "structure": {"cell": {"a": 8.648, "b": 5.15, "c": 9.715}, "sites": [["Ba", "4c", 0.0069, 0.25, 0.184], ["Bi", "4c", 0.1936, 0.25, 0.562], ["B", "4c", 0.2987, 0.25, 0.9429], ["O", "4c", 0.311, 0.25, 0.0853], ["O", "4c", 0.4241, 0.25, 0.5839], ["O", "8d", 0.2066, 0.5141, 0.3771]], "relaxed_in": "r²SCAN", "starting_structure": "a calculated one from the Materials Project"}, "values": {"barrier_eV": 2.34, "path_crosses_the_crystal": "along b", "hops_calculated_in_DFT": [{"between": "two Ba sites", "length_Å": 4.41, "saddle_above_the_lowest_form_eV": 2.34}], "neighbours_of_the_moving_ion": {"at_the_limiting_saddle": "4 O at 2.37 to 2.76 Å and 2 B at 2.97 Å", "nearest_other_atom_there": "O at 3.15 Å", "nearest_O_there_had_they_not_moved": "1.66 to 2.81 Å", "nearest_O_when_it_is_on_its_lattice_site": "9 at 2.70 to 2.99 Å"}, "size_correction_in_the_barrier_eV": -0.35, "by_the_learned_potential_alone": {"barrier_eV": 2.54, "energies_along_the_limiting_hop_without_size_correction_eV": [0.01, 0.3, 1.1, 2.23, 2.89, 2.21, 1.2, 0.36, 0.02], "limiting_hop_bows_by_Å": 0.0}}, "ground_state": {"method": "r²SCAN", "program": "dft", "energy_above_hull_meV_per_atom": 0, "magnetic_order": "none"}, "notes_on_the_results": {"notes": ["For comparison, r²SCAN by the DFT code puts the limiting saddle 2.52 eV above the same form of the vacancy, with the same correction for the cell's size, where HSE06 has 2.34.", "On the vacancy as r²SCAN had relaxed it, HSE06 found forces of 0.25 eV/Å (rms), and took 1 step, which moved atoms by up to 0.06 Å. On the saddle as r²SCAN had relaxed it, HSE06 found forces of 0.25 eV/Å (rms), and took 1 step, which moved atoms by up to 0.04 Å.", "Of 3 candidate hops, the potential has a finished band for each. With no correction for the cell's size, it has the limiting hop's top at 2.89 eV. The lowest hops that this calculation left to the potential are one of 4.51 Å in the ac plane, with its top at 3.13 eV; one of 5.15 Å along b, at 3.87 eV.", "HSE06's barrier was sought only for the easiest path. In the semilocal functional, the easiest path takes 2.52 eV, and joining hops into one network in all three directions takes 3.12 eV, by a calculation that rests partly on structures which only the potential relaxed.", "In the supercell the potential has 2.89 eV for the saddle that limits its own easiest path, and on the same structures, with no atom moved, a second potential, PET-OMat, has 2.81 eV.", "The remaining notes are on the crystal's structure and ground state.", "Without spin–orbit coupling, a wide gap in r²SCAN of an oxide of Bi is typically within about 10% of the measured edge of absorption."]}, "run_times": {"this_property": ["HSE06 single point, 6 runs: from 16 s (28 atoms, 12 k-points) to 33 s (55 atoms, 1 k-point, charged cell) on 16 vCPUs (AMD EPYC), summing to 2.7 min.", "r²SCAN single point (28 atoms, 12 k-points): 10 s on 4 vCPUs (AMD EPYC).", "The learned potential PET-MAD, relaxations and nudged elastic bands for a vacancy's hops, then single points of the smaller cell in PET-OMat (55 atoms, at least 3 paths, minima and saddles relaxed again with 223 atoms): 3.1 min on 16 vCPUs (AMD EPYC).", "The learned potential PET-MAD, finite-difference Hessian to precondition DFT's steps, 2 runs (55 atoms): 70 to 71 s each on 4 vCPUs (AMD EPYC).", "r²SCAN single point, 4 runs (55 atoms, 1 k-point, charged cell): 16 s each on 4 vCPUs (AMD EPYC), summing to 64 s.", "Together these used 1.8 vCPU-hours."]}}